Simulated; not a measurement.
{"material": "amorphous Ti₅₁Al₄₉ oxide", "nominal_atomic_percent": {"Al": 17.79, "O": 63.7, "Ti": 18.51}, "how_its_cells_were_made": "The learned potential PET-MAD-S 1.6 cooled 6 melts of about 101 atoms (starting temperature 3100 to 3300 K) at 67 to 73 K/ps, with its pressure corrected to DFT's, to 45% of their starting temperature, and then to 300 K in a few ps. VASP, in r²SCAN+rVV10 without spin, then relaxed each glass's atoms and volume at 0 K. Springs kept the hot anions from pairing. So fast a quench leaves more disorder than a real glass has, and the composition may really crystallise or unmix.", "cells": 6, "density": {"method": "The volume that VASP's r²SCAN+rVV10 gave after the learned potential's quench.", "known_error": "It was 4% from the measured density (root mean square) in 45 oxide glasses and dense films.", "g_per_cm3": 3.67}, "thermal_conductivity": {"method": "Calculated by the harmonic theory of Allen and Feldman, in r²SCAN+rVV10 without spin, by our plane-wave PAW DFT code. That relaxed each cell's atoms again at its volume, to 0.003 eV/Å, and found its force constants by perturbation theory, at 500 eV and Γ. They were interpolated to 4×4×4 wavevectors, with the long-ranged forces of the Born charges. A mode's diffusivity sums its couplings to the others by the heat flux, and we gave that sum's delta function a Gaussian's standard deviation of 1.3 to 1.4 meV, which is four spacings of the lower half of the modes. The modes have Bose–Einstein statistics, and the structure is frozen at every temperature. Anharmonicity, the long free paths of sound waves, any electrons' heat and a film's interfaces are left out.", "known_error": "It usually reads low, and it failed its check on films. For about 55 bulk oxide glasses at room temperature, it gave a median 0.8 of the measured value, and 0.65 to 1.1 for eight in ten. About a quarter of those were measured as diffusivities, which we multiplied by our own heat capacities. For 19 oxide and nitride films the median was 0.8 too, but that range was 0.5 to 1.6, and it predicted the changes between one laboratory's films no better than assuming none. In–Zn and In–Ga–Zn oxides read 0.45 to 0.75, and no oxide of Hf or Zr could be checked. Other temperatures are nearly unchecked, and the cold values can be much lower still, as Si₃N₄'s was at 100 K.", "numerical_tests": "In tests on three to fourteen oxide cells each, other k-points, a higher cutoff or HSE06 moved the value at 300 K by under 2%. Twice the atoms moved Al₂O₃'s by 2%, and SiO₂'s by −1 ± 8%. VASP's force constants, with our own sum, agreed within 3% in two cells.", "cautions": ["Some of these results are doubtful; see the notes after them."], "at_300_k_w_per_m_k": 1.36, "its_standard_error_over_the_cells": 0.01, "by_cell_at_300_k_w_per_m_k": {"1": 1.38, "2": 1.39, "3": 1.32, "4": 1.33, "5": 1.36, "6": 1.36}, "thermal_diffusivity_at_300_k_mm2_per_s": 0.516, "by_temperature_w_per_m_k": {"100 K": 0.544, "150 K": 0.844, "200 K": 1.07, "250 K": 1.24, "300 K": 1.36, "400 K": 1.51, "500 K": 1.6, "600 K": 1.65}, "notes_on_the_results": {"cautions": ["In cell 2, halving or doubling the Gaussian changes the value at 100 K by 10%."]}}, "minimum_thermal_conductivity": {"method": "Cahill and Pohl's formula, for comparison, with the speeds of sound from Voigt's averages of VASP's r²SCAN+rVV10 elastic constants. For those a learned potential proposed how the ions follow a strain.", "known_error": "For about 75 oxides and nitrides, the value at 300 K was a median 1.0 times the measured one, and 0.7 to 1.6 for eight in ten. Such cells' Young's moduli average about a fifth under the measured ones, so the speeds are probably a tenth low.", "longitudinal_and_transverse_speeds_km_per_s": [7.37, 3.94], "at_300_k_w_per_m_k": 1.4, "at_high_temperature_w_per_m_k": 1.7}, "thermodynamics": {"method": "Our harmonic sums over the same r²SCAN+rVV10 modes of our DFT code, at constant volume.", "known_error": "They weren't checked against measurements. They leave out anharmonicity, expansion, the glass transition and the configurational entropy.", "heat_capacity_j_per_g_k": {"100 K": 0.223, "150 K": 0.386, "200 K": 0.524, "250 K": 0.634, "300 K": 0.717, "400 K": 0.829, "500 K": 0.895, "600 K": 0.936}, "vibrational_entropy_at_300_k_j_per_k_and_mole_of_atoms": 14.8, "zero_point_energy_mev_per_atom": 82.7}, "vibrations": {"method": "Our sums over the same harmonic r²SCAN+rVV10 modes and Allen–Feldman diffusivities of our DFT code, with the cells pooled. A participation ratio is 1 where all atoms share a mode's energy equally.", "known_error": "They weren't checked against measurements. In four cells of various glasses, VASP's wavenumbers agreed within about 5 cm⁻¹ (root mean square). So small a cell describes the lowest band poorly, and overstates a localised mode's participation ratio.", "columns": ["per cent of the modes", "their mean diffusivity in mm²/s", "per cent of the conductivity at 300 K", "their mean participation ratio at Γ", "per cent of the infrared intensity at Γ, by the Born charges of every cell"], "by_wavenumber_per_cm": {"0 to 100": [2.9, 1.165, 9.5, 0.32, 0.4], "100 to 200": [12.6, 0.661, 22.5, 0.43, 3.6], "200 to 300": [16.4, 0.56, 23.1, 0.48, 9.2], "300 to 400": [15.6, 0.506, 17.8, 0.49, 14.7], "400 to 500": [13.8, 0.432, 11.6, 0.45, 19.3], "500 to 600": [12.5, 0.365, 7.5, 0.42, 20.4], "600 to 700": [9.9, 0.293, 3.9, 0.35, 16.0], "700 to 800": [7.6, 0.289, 2.3, 0.29, 8.3], "800 to 900": [6.1, 0.285, 1.5, 0.22, 5.8], "900 to 1000": [2.4, 0.199, 0.3, 0.08, 2.2], "1000 to 1100": [0.1, 0.076, 0.0, 0.02, 0.1]}}, "dielectric_response": {"method": "Perturbation theory in r²SCAN+rVV10 by our DFT code, on a shifted 2×2×2 mesh, with the ions' part from the harmonic modes at Γ. One soft mode can dominate that part in a cell, so these are medians over every cell.", "known_error": "These weren't themselves checked against measurements. In 356 oxide cells both constants were a median 2% above those of a method in VASP, whose static constant erred by about 25% against measured oxides. That one was 1.6 to 1.8 times too high for five of nine films with much La or Zr, and only 0.4 to 0.6 of the four highest measured constants, those of Nb₂O₅, SrTa₂O₆, LaLuO₃ and a bismuth borate.", "electronic_dielectric_constant": 4.28, "static_dielectric_constant": 17.4, "mean_born_charges_e": {"Al": 3.17, "O": -2.24, "Ti": 4.68}}, "run_times": ["r²SCAN+rVV10 relaxation, perturbation theory with a field and Allen–Feldman sums in our DFT code, 6 runs (99 to 102 atoms): 342 to 608 s each on 16 vCPUs (AMD EPYC, Intel Xeon)."]}